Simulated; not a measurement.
{"guest": "As", "face": "NiSi₂(111)", "about": "As in place of Si, from the face inwards. That bears on whether it gathers at the face of a growing film of NiSi2, or is buried in it. The face was cut from the crystal with a = 5.44 Å, with Si outermost.", "method": "Plane-wave PAW DFT in VASP 6.6.1, with its usual datasets at 450 eV. rev-vdW-DF2 made the structures, from the proposals of the learned potential PET-MAD. RPBE, BEEF-vdW and r²SCAN+rVV10 are single points on those, with all lengths scaled to each one's own lattice. The face is an ideal one, in a small cell with no other defect, and energies are electronic unless they say otherwise. The slab is Ni16Si32, 10.9 Å thick with its lowest 16 atoms held, in a cell of 0.51 nm² by 24.5 Å. Its k-mesh is 3×3 for structures and 5×5 for energies, which are extrapolated from a Gaussian smearing of 0.2 eV, and have a dipole correction. The slab's runs have no spin, and each state was tested for a magnet from one start in rev-vdW-DF2. Against rev-vdW-DF2's, lengths are +0.8% in RPBE, +0.3% in BEEF-vdW, -1.0% in r²SCAN+rVV10. The guest is counted from AsH3 less 3/2 H2, in the gas, and the atom that it replaces from solid Si, which needn't be in equilibrium with this compound.", "search": "One Si atom was replaced in each of 4 of its planes. At each site, PET-MAD relaxed 32 starts up to 1.5 Å off the site, and DFT the lowest one or two that stayed within 2.4 Å of it and left the other atoms on theirs. Any structure in which whole planes of the film had slid was set aside, even if lower, since these values are for the unfaulted film. The guest may be lower between the atoms, on top of the face, or where a neighbour has filled the site, none of which is sought here, and nor is any barrier.", "known_errors": ["Our check against measurements, mostly quoted ones, had only lone atoms in pure metals, with no halogen and only two on a lattice site. It added the interstitials' zero-point energies. For the deepest H's energy against the enthalpy of solution in the bulk, in 14 cases (H), rev-vdW-DF2 was off by a mean 0.11 eV (24% of their mean size), and by 21% in the changes between them, which met our mark. The first figure is 42% in RPBE, 52% in BEEF-vdW and 23% in r²SCAN+rVV10. For the face's state against the deepest, beside the enthalpy of segregation, in 15 cases (C, S, Si and H), rev-vdW-DF2 was off by a mean 0.29 eV (23% of their mean size), and by 56% in the changes between them, which missed our mark. The first figure is 25% in RPBE, 25% in BEEF-vdW and 30% in r²SCAN+rVV10. Those on a lattice site were off by 0.70 eV (50%) and 0.75 eV (79%), against measurements that we had marked beforehand as weak.", "In random samples, the differences between a case's states and tops moved by a mean 0.01 eV (1% of their mean size) and at most 0.10 eV, in 174 cases, with two more k-points each way in rev-vdW-DF2. Lone atoms' formation energies then moved by a mean 0.01 eV (1% of their mean size) and at most 0.14 eV, in 171 cases. The Bader charges' grid wasn't tested.", "Our DFT code, a second code with its own datasets, differed on the energies between states and tops by a mean 0.02 eV (1% of their mean size) and at most 0.14 eV, in 122 cases, and in r²SCAN+rVV10 by a mean 0.02 eV (1% of their mean size) and at most 0.15 eV, in 122 cases. It didn't repeat the formation energies.", "On lattice sites, a larger slab moved those differences in rev-vdW-DF2 by a mean 0.11 eV (13% of their mean size) and at most 0.53 eV, in 18 cases, and the formation energies by a mean 0.09 eV (5% of their mean size) and at most 0.59 eV, in 20 cases.", "Between the atoms, a larger slab moved those differences in rev-vdW-DF2 by a mean 0.08 eV (4% of their mean size) and at most 0.37 eV, in 9 cases, and the formation energies by a mean 0.05 eV (4% of their mean size) and at most 0.20 eV, in 9 cases.", "With three times the starts, on the same potential, 1 of 119 states and 1 of 15 tops were new or over 0.05 eV lower."], "sites": [{"site_under_the_outermost_atoms_Å": 0.0, "the_guest_lies": "in the site", "formation_energy_eV": {"rev-vdW-DF2": -1.07, "RPBE": -0.63, "BEEF-vdW": -1.01, "r²SCAN+rVV10": -0.94, "range": "0.44 eV, 48% of their mean size", "signs": "agree"}, "energy_over_that_at_4.6_Å_eV": {"rev-vdW-DF2": -1.06, "RPBE": -1.09, "BEEF-vdW": -1.13, "r²SCAN+rVV10": -1.38, "range": "0.32 eV, 27% of their mean size", "signs": "agree"}, "in_rev-vdW-DF2": {"move_off_the_site_Å": 0.27, "height_over_the_clean_face's_outermost_atoms_Å": 0.27, "nearest_neighbours_Å": {"Ni": [2.44, 2.45, 2.45], "Si": [2.8, 2.8, 2.8]}, "bader_charge_e": -0.06, "largest_move_of_a_film_atom_Å": 0.02, "it_and_its_neighbours_Å": "As 0.00 0.00 0.27; Ni 0.00 -2.23 -0.74; Ni -1.93 1.11 -0.74; Ni 1.93 1.11 -0.74; Si -1.92 -1.11 -1.43; Si 1.92 -1.11 -1.43; Si 0.00 2.22 -1.43"}}, {"site_under_the_outermost_atoms_Å": 1.4, "the_guest_lies": "in the site", "formation_energy_eV": {"rev-vdW-DF2": 0.17, "RPBE": 0.66, "BEEF-vdW": 0.31, "r²SCAN+rVV10": 0.58, "range": "0.49 eV, 114% of their mean size", "signs": "agree"}, "energy_over_that_at_4.6_Å_eV": {"rev-vdW-DF2": 0.17, "RPBE": 0.2, "BEEF-vdW": 0.19, "r²SCAN+rVV10": 0.15, "range": "0.05 eV, 28% of their mean size", "signs": "agree"}, "in_rev-vdW-DF2": {"move_off_the_site_Å": 0.03, "height_over_the_clean_face's_outermost_atoms_Å": -1.41, "nearest_neighbours_Å": {"Ni": [2.38, 2.38, 2.38, 2.43], "Si": [2.72, 2.72, 2.72, 2.79, 2.79, 2.79]}, "bader_charge_e": -0.14, "largest_move_of_a_film_atom_Å": 0.1, "it_and_its_neighbours_Å": "As 0.00 0.00 -1.41; Ni -1.96 -1.13 -0.67; Ni 1.96 -1.13 -0.67; Ni 0.00 2.26 -0.67; Ni 0.00 0.00 -3.84; Si 1.97 1.14 0.08; Si -1.97 1.14 0.08; Si 0.00 -2.28 0.08; Si 0.00 2.26 -3.04; Si 1.96 -1.13 -3.04; Si -1.96 -1.13 -3.04"}}, {"site_under_the_outermost_atoms_Å": 3.0, "the_guest_lies": "in the site", "formation_energy_eV": {"rev-vdW-DF2": 0.02, "RPBE": 0.48, "BEEF-vdW": 0.14, "r²SCAN+rVV10": 0.44, "range": "0.46 eV, 170% of their mean size", "signs": "too near zero to tell"}, "energy_over_that_at_4.6_Å_eV": {"rev-vdW-DF2": 0.03, "RPBE": 0.02, "BEEF-vdW": 0.02, "r²SCAN+rVV10": 0.0, "range": "0.03 eV, of values near zero", "signs": "too near zero to tell"}, "in_rev-vdW-DF2": {"move_off_the_site_Å": 0.04, "height_over_the_clean_face's_outermost_atoms_Å": -3.0, "nearest_neighbours_Å": {"Ni": [2.4, 2.42, 2.42, 2.42], "Si": [2.78, 2.78, 2.78, 2.79, 2.79, 2.79]}, "bader_charge_e": -0.04, "largest_move_of_a_film_atom_Å": 0.12, "it_and_its_neighbours_Å": "As 0.00 0.00 -3.00; Ni 0.00 0.00 -0.60; Ni 1.97 1.14 -3.81; Ni -1.97 1.14 -3.81; Ni 0.00 -2.28 -3.81; Si 0.00 2.26 -4.62; Si 1.95 -1.13 -4.62; Si -1.95 -1.13 -4.62; Si -1.96 1.13 -1.37; Si 1.96 1.13 -1.37; Si 0.00 -2.27 -1.37"}}, {"site_under_the_outermost_atoms_Å": 4.6, "the_guest_lies": "in the site", "formation_energy_eV": {"rev-vdW-DF2": -0.01, "RPBE": 0.46, "BEEF-vdW": 0.12, "r²SCAN+rVV10": 0.44, "range": "0.47 eV, 183% of their mean size", "signs": "too near zero to tell"}, "in_rev-vdW-DF2": {"move_off_the_site_Å": 0.03, "height_over_the_clean_face's_outermost_atoms_Å": -4.59, "nearest_neighbours_Å": {"Ni": [2.42, 2.42, 2.42, 2.42], "Si": [2.76, 2.76, 2.76, 2.78, 2.78, 2.78]}, "bader_charge_e": -0.09, "largest_move_of_a_film_atom_Å": 0.08, "it_and_its_neighbours_Å": "As 0.00 0.00 -4.59; Ni 1.97 -1.14 -3.75; Ni 0.00 2.28 -3.75; Ni -1.97 -1.14 -3.75; Ni 0.00 0.00 -7.01; Si -1.96 -1.13 -6.17; Si 0.00 2.26 -6.17; Si 1.96 -1.13 -6.17; Si 1.96 1.13 -2.97; Si 0.00 -2.26 -2.97; Si -1.96 1.13 -2.97"}}], "run_times": ["a search with the learned potential PET-MAD, 5 runs (48 atoms): 31 to 57 s each on 16 vCPUs (AMD EPYC, Intel Xeon).", "rev-vdW-DF2 single point on a slab in our DFT code, 5 runs (48 atoms): 20 to 65 s each on 16 vCPUs (AMD EPYC, Intel Xeon).", "r²SCAN+rVV10 single point on a slab in our DFT code, 5 runs (48 atoms): 62 to 148 s each on 16 vCPUs (AMD EPYC, Intel Xeon)."]}